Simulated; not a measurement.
{"formula": "AgBi2SbS6", "space_group": "R3", "property": "spontaneous polarisation and its reversal", "method": {"name": "r²SCAN+rVV10, by the Berry phase along a path from a relaxed non-polar structure, at 0 K", "program": "The DFT code, with our own scripts for that structure, the path, the branch and the barrier", "known_error": "No measurement tests this route's polarisation, but those of 22 ferroelectric phases were typically 28% from the measured ones in our tests."}, "notes": ["The polarisation by this route is the change from the reference, a non-polar structure halfway to the reversed crystal, on the one branch that the Berry phase follows over 6 points of a path from there to the crystal, which are interpolated and not relaxed. It is the charge that this route carries, and one that moves other atoms, or turns whole molecules, can give another size or the opposite sign.", "The reference was relaxed with its symmetry held, and is given with its own axes, origin and order of sites.", "The shifts of the crystal's sites run from the reference to the crystal, and are measured from the mean of the S atoms.", "The reference is the top of the path. Another route could be easier.", "The ideal field comes from the path's steepest slope of the energy against the polarisation, with the whole crystal turning over at once. Real crystals switch at far lower fields, by moving the walls between domains, if they don't break down first.", "The search went on to far references, which take a large shear, or a shift of over 1.2 Å for some atom or 0.56 Å as a root mean square.", "Of three far references that were found, DFT was given only the two that a learned potential, PET-OMat, chose after relaxing each itself. No value here is the potential's.", "References were sought only in the crystal's primitive cell. An antipolar order that needs a larger cell wasn't tried, and could lie far lower, even below the crystal.", "Where a cation has a lone pair, as Pb, Bi and Sn can, r²SCAN can greatly overstate the polar distortion, as it did in PbTiO₃ and Sn₂P₂S₆.", "Spin–orbit coupling, which the path leaves out, may narrow the gap along it, and if it closes the gap the polarisation doesn't hold.", "The remaining notes are on the crystal's structure and ground state.", "r²SCAN+rVV10 puts Cu's and Ag's filled d levels too high, so such a compound's gap is typically 0.6 to 1.1 eV too narrow, and can close."], "caution": "Some of these results are doubtful; see the notes after them.", "values": {"spontaneous_polarisation_μC_per_cm2": null, "switching_barrier_upper_bound_meV_per_atom": 177, "polar_well_depth_upper_bound_meV_per_atom": 177, "ideal_switching_field_upper_bound_MV_per_cm": 44.7, "polarisation_by_this_route_μC_per_cm2": 43.6, "its_components_along_the_axes_μC_per_cm2": {"c": -43.6}, "quanta_between_branches_μC_per_cm2": {"c": 116}, "shifts_along_the_polarisation_Å": {"Ag": 0.19, "Bi1": 0.89, "Bi2": -0.14, "Sb": 1.32, "S1": -0.07, "S2": 0.07}, "reference_band_gap_eV": 1.06, "reference_energy_above_the_crystal_meV_per_atom": 177, "reference_structure": {"space_group": "R32", "cell": {"a": 6.945, "c": 19.785}, "sites": [["Ag", "3a", 0, 0, 0], ["Bi", "6c", 0, 0, 0.2689], ["Sb", "3b", 0, 0, 0.5], ["S", "9d", 0.6522, 0, 0], ["S", "9e", 0.3287, 0, 0.5]]}}, "structure": {"cell": {"a": 6.931, "c": 17.429}, "sites": [["Ag", "3a", 0, 0, 0], ["Bi", "3a", 0, 0, 0.2288], ["Bi", "3a", 0, 0, 0.7499], ["Sb", "3a", 0, 0, 0.4355], ["S", "9b", 0.0057, 0.4038, 0.1815], ["S", "9b", 0.0588, 0.6799, 0.0072]], "relaxed_in": "r²SCAN+rVV10", "starting_structure": "a calculated one from the Alexandria database"}, "ground_state": {"method": "r²SCAN+rVV10", "program": "dft", "energy_above_hull_meV_per_atom": 69, "magnetic_order": "none"}, "notes_on_the_results": {"notes": ["Those differ slightly, which adds to the error of any difference between the runs, and can by itself fail a check.", "The polarisation is given as this route's and not as the crystal's, since the route breaks covalent bonds of S and Sb, and so doesn't show that a field could reverse the crystal.", "The path has a gap at every point that was calculated.", "Another reference, in space group R-3, lies 8.5 meV per atom above the crystal. It gives no polarisation, since on the way to it the gap closes, or falls under 0.15 eV, in r²SCAN+rVV10 (whose gaps are usually too narrow).", "Another reference, in space group R32, lies 114 meV per atom above the crystal. It gives no polarisation, since it has no gap, or one under 0.15 eV, in r²SCAN+rVV10 (whose gaps are usually too narrow).", "A far one, in space group P-1, lies 186 meV per atom above the crystal. It gives no polarisation, since it has no gap, or one under 0.15 eV, in r²SCAN+rVV10 (whose gaps are usually too narrow).", "References in which each separate covalent group keeps its own atoms were tried too.", "The lowest of the other references has relaxed far from the crystal, and no firm path with a low barrier leads to it. So it may be just another form of the compound, and isn't taken for the top of the polar well."]}, "run_times": {"this_property": ["r²SCAN+rVV10 relaxation, 10 runs (10 atoms): from 7 s (108 k-points, 9 steps) to 42 s (100 k-points, 14 steps) on 16 vCPUs (AMD EPYC), summing to 2.8 min.", "r²SCAN+rVV10 single point (10 atoms, 196 k-points): 19 s on 4 vCPUs (AMD EPYC).", "r²SCAN+rVV10 single point (10 atoms, 384 k-points): 20 s on 16 vCPUs (AMD EPYC).", "r²SCAN+rVV10 single point with band energies, 4 runs (10 atoms, 98 k-points): from 17 s (bands at 45 k-points) to 20 s (bands at 15 k-points) on 4 vCPUs (Intel Xeon), summing to 75 s.", "r²SCAN+rVV10 single point with Berry-phase polarisation, 4 runs (10 atoms, 7×7×7 k-mesh): 89 s to 2.1 min each on 4 vCPUs (Intel Xeon), summing to 7.0 min.", "r²SCAN+rVV10 single point with Berry-phase polarisation, stopped by an error, 2 runs (10 atoms, 7×7×7 k-mesh): 39 to 56 s each on 16 vCPUs (Intel Xeon).", "r²SCAN+rVV10 single point with band energies, 3 runs (10 atoms, 50 k-points): from 14 s (bands at 19 k-points) to 16 s (bands at 32 k-points) on 4 vCPUs (AMD EPYC), summing to 44 s.", "r²SCAN+rVV10 single point with Berry-phase polarisation, 6 runs (10 atoms, 7×7×7 k-mesh): 9 to 17 s each on 16 vCPUs (AMD EPYC), summing to 69 s.", "The learned potential PET-OMat, screening of polarisation-switching paths (10 atoms, 3 paths): 17 s on 4 vCPUs (Intel Xeon).", "Together these used 2.2 vCPU-hours."]}}